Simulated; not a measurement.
{"formula": "Li2Tl3Br5", "space_group": "Immm", "property": "relaxed structure and formation energy", "method": {"name": "r²SCAN+rVV10", "program": "our DFT code"}, "notes": ["The values with spin–orbit coupling rest on a further run, with no atom moved. All the others leave it out. In our tests on six compounds, our DFT code and VASP differed by 0.01 eV per atom on average in the coupling's effect on the formation energy.", "The hull is built from a list of measured and predicted phases of these elements, in the same method. Most of those were relaxed by a learned potential and then loosely by DFT, which in a few left the potential's cell as it was.", "Without spin–orbit coupling, which lowers free atoms of Tl, Pb, Bi and Po, the cohesive energy is too high.", "A label such as Tl1 counts that element's sites, in the structure's order.", "The formation energy is relative to bcc Li, hcp Tl and solid Br₂.", "Our list of phases has no other structure of this formula, so none was compared.", "Without spin–orbit coupling, the gap in r²SCAN+rVV10 of a halide of Tl or Pb is typically about 10% too narrow.", "With spin–orbit coupling a gap in r²SCAN+rVV10 is usually too narrow, so it needn't be nearer the real one than the gap without."], "values": {"formation_energy_eV_per_atom": -1.251, "energy_above_hull_meV_per_atom": 16, "cohesive_energy_eV_per_atom": 3.02, "band_gap_eV": 2.94, "gap_is_direct": false, "least_direct_gap_eV": 2.96, "density_g_per_cm3": 6.13, "volume_Å3_per_atom": 27.79, "magnetic_order": "none", "formation_energy_with_spin_orbit_eV_per_atom": -1.197, "band_gap_with_spin_orbit_eV": 2.24, "least_direct_gap_with_spin_orbit_eV": 2.36, "dimensions_of_bonding": 3, "is_polar": false, "nearest_neighbours_Å": {"Li–Br": 2.55, "Tl–Br": 3.37}, "neighbours": {"Li": "5 Br (1 at 2.55, 2 at 2.56 and 2 at 2.77 Å) [LiBr₅ trigonal bipyramid]", "Tl1": "8 Br (4 at 3.43 and 4 at 3.45 Å) [TlBr₈ cube]", "Tl2": "8 Br (2 at 3.37, 4 at 3.43 and 2 at 3.44 Å) [TlBr₈ cube]", "Br1": "8 Tl (4 at 3.43 and 4 at 3.44 Å)", "Br2": "1 Li at 2.55 Å and 6 Tl (4 at 3.43 and 2 at 3.45 Å)", "Br3": "4 Li (2 at 2.56 and 2 at 2.77 Å) and 2 Tl at 3.37 Å"}, "shortest_distances_of_other_pairs_Å": {"Li–Li": 3.82, "Tl–Tl": 3.91}, "lowest_mixture_of_other_formulas": [{"formula": "TlBr", "space_group": "Pm-3m", "share_of_atoms": 0.6, "formation_energy_eV_per_atom": -0.954, "structure_is_from": "the Materials Project"}, {"formula": "LiBr", "space_group": "Fm-3m", "share_of_atoms": 0.4, "formation_energy_eV_per_atom": -1.736, "structure_is_from": "the Materials Project"}], "energy_above_that_mixture_meV_per_atom": 16}, "structure": {"cell": {"a": 4.065, "b": 5.531, "c": 24.725}, "sites": [["Li", "4i", 0, 0, 0.2162], ["Tl", "2b", 0, 0.5, 0.5], ["Tl", "4i", 0, 0, 0.3879], ["Br", "2d", 0.5, 0, 0.5], ["Br", "4i", 0, 0, 0.113], ["Br", "4j", 0.5, 0, 0.279]], "relaxed_in": "r²SCAN+rVV10", "before_relaxation": {"source": "a calculated one, made by putting other elements into a structure from the Materials Project or the Crystallography Open Database and relaxing it with the learned potential PET-OMat", "space_group": "Imm2", "cell": {"a": 4.198, "b": 24.741, "c": 5.858}, "sites": [["Li", "4d", 0, 0.2833, 0], ["Tl", "2a", 0, 0, 0.489], ["Tl", "4d", 0, 0.1144, 0.9934], ["Br", "2b", 0, 0.5, 0.5519], ["Br", "4d", 0, 0.276, 0.5578], ["Br", "4d", 0, 0.386, 0.0517]]}}, "notes_on_the_results": {"notes": ["DFT reaches this structure both by itself and after a learned potential has taken the relaxation's first steps. No distortion of lower symmetry was looked for, except any that an order of spins or orbitals brings, so the crystal may be unstable against one.", "The crystal's relaxation began in space group Imm2 with 10 atoms in the primitive cell, and ended within 0.03 Å of the higher symmetry of space group Immm.", "Through its 5 Br, Li shares edges with 4 Li and 5 Tl, and corners with 4 Li (Li–Br–Li 105 to 175°) and 4 Tl. Through its 8 Br, Tl1 shares faces with 6 Tl, edges with 10 Tl, and corners with 4 Li and 4 Tl. Through its 8 Br, Tl2 shares faces with 4 Tl, edges with 5 Li and 7 Tl, and corners with 2 Li and 6 Tl.", "No moments survive from a start with parallel spins.", "The band gap is indirect, from the zone-boundary point k = (0, 0.5, 0.5) to the zone-boundary point k = (0.5, 0, 0.5). The least direct gap lies at the zone-boundary point k = (0, 0.5, 0.5). Here k is in the reciprocal axes of the conventional cell."], "on_the_method": {"known_error": "On compounds with a large volume per atom in our tests, it missed measured formation enthalpies by 0.06 eV per atom and volumes by 1.7% on average. Its competing phases and elements may have used any of our builds. Put on one zero, their energies agreed within 0.13 meV per atom in nine of ten, but about one magnetic run in fifty ended in another state."}}, "run_times": {"relaxation_and_ground_state": ["The learned potential PET-MAD, first guess at the structure, which DFT may not use (10 atoms): 17 s on 4 vCPUs (Intel Xeon).", "Our DFT code, r²SCAN+rVV10 single point, 3 runs (10 atoms): from 4 s (25 k-points) to 19 s (40 k-points, spin-polarised) on 4 vCPUs, summing to 33 s.", "Our DFT code, r²SCAN+rVV10 relaxation, 4 runs (10 atoms): from 6 s (40 k-points, 2 steps) to 35 s (40 k-points, 8 steps) on 4 vCPUs, summing to 75 s.", "Our DFT code, r²SCAN+rVV10 relaxation (10 atoms, 160 k-points, 2 steps): 12 s on 16 vCPUs (Intel Xeon).", "Our DFT code, r²SCAN+rVV10 single point with band energies, 2 runs (10 atoms, 40 k-points): 7 s (bands at 10 k-points) and 37 s (bands at 55 k-points) on 4 vCPUs (Intel Xeon).", "Our DFT code, r²SCAN+rVV10+SOC single point with band energies (10 atoms, 25 k-points, bands at 8 k-points): 20 s on 4 vCPUs (Intel Xeon 6975P-C).", "Our DFT code, r²SCAN+rVV10+SOC single point with band energies (10 atoms, 25 k-points, with a search for the band edges over many further k-points): 3 s on one H100 GPU.", "Together these used 16 vCPU-minutes and 3 s of an H100."]}}